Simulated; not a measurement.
{"formula": "Ba2Np3Se8", "space_group": "C2/m", "property": "magnetic ground state among collinear orders", "method": {"name": "r²SCAN+rVV10", "program": "dft", "known_error": "On compounds of Ce, Yb and the actinides in our tests, it told rightly whether a magnet has a net moment or is an antiferromagnet in 29 of 41, and gave moments to 30 of 43 that have no magnetic order."}, "notes": ["The moments are spins alone, and a site's is that within a sphere whose radius is about 0.4 of its atom's shortest bond.", "A label such as Np1 counts that element's sites, in the structure's order.", "The values with spin–orbit coupling rest on a further run, with no atom moved and the spins started along c. All the others leave it out. A small change in an actinide's spin doesn't show that the coupling matters little.", "A partly filled 5f shell has several states in r²SCAN, and a calculation can end in one that is up to 0.1 eV per atom above the lowest, with another gap and another ranking of the magnetic orders.", "The moments on neptunium are the spins alone, without the orbital moment, which opposes the spin and is usually as large or larger. The real moments on neptunium, and their order, may be quite different, or they may vanish.", "The fillings of the 5f orbitals in these states weren't compared, so some of the difference between them may not be a coupling of the spins.", "r²SCAN puts the filled 5f levels of neptunium too high and the empty ones too low, so the real gap may be much wider than r²SCAN's."], "caution": "Some of these results are doubtful; see the notes after them.", "values": {"magnetic_order": "antiferromagnetic", "kind_of_order_is_decided_in_this_method": true, "net_moment_μB_per_formula_unit": 0.0, "site_moments_μB": {"Np1": [3.04, -3.04], "Np2": [3.04, -3.04], "Se1": [0.07, -0.07, 0.03, -0.03], "Se2": [0.08, -0.08], "Se3": [0.07, -0.07, 0.0]}, "with_spin_orbit": {"sizes_of_spin_moments_μB": {"Np": 2.87}}, "without_it_on_the_same_k_points": {"sizes_of_spin_moments_μB": {"Np": 3.04}}, "list_of_orders": [{"order": "the ground state's order (spins opposed in none of the Np2–Np2 pairs at 4.10 Å, half of the Np1–Np2 pairs at 4.21 Å, none of the Np2–Np2 pairs at 4.32 Å and half of the Np1–Np2 pairs at 7.65 Å)", "energy_meV_per_magnetic_atom": -112}, {"order": "spins opposed in all of the Np2–Np2 pairs at 4.10 Å, none of the Np1–Np2 pairs at 4.21 Å, none of the Np2–Np2 pairs at 4.32 Å and half of the Np1–Np2 pairs at 7.65 Å", "energy_meV_per_magnetic_atom": -112}, {"order": "spins opposed in none of the Np2–Np2 pairs at 4.10 Å, half of the Np1–Np2 pairs at 4.21 Å, all of the Np2–Np2 pairs at 4.32 Å and all of the Np1–Np2 pairs at 7.65 Å", "energy_meV_per_magnetic_atom": -109}, {"order": "parallel spins", "energy_meV_per_magnetic_atom": 0}]}, "structure": {"cell": {"a": 15.341, "b": 8.467, "c": 7.252, "beta": 109.08}, "sites": [["Ba", "4i", 0.2712, 0, 0.8342], ["Np", "2a", 0, 0, 0], ["Np", "4h", 0, 0.2569, 0.5], ["Se", "4i", 0.1044, 0, 0.4058], ["Se", "4i", 0.3831, 0, 0.5262], ["Se", "8j", 0.1077, 0.2271, 0.8962]], "relaxed_in": "r²SCAN+rVV10", "starting_structure": "a calculated one from the Alexandria database"}, "ground_state": {"method": "r²SCAN+rVV10", "program": "dft", "energy_above_hull_meV_per_atom": 78}, "notes_on_the_results": {"notes": ["By their coarse meshes of k-points, the list's energies can be several meV off.", "Spins are parallel out to 4.12 Å, and opposed in half of the Np1–Np2 pairs at 4.23 Å and in none of the Np2–Np2 pairs at 4.35 Å.", "This is the lowest state found from 11 collinear starts. The list's distances and energies, per Np, are from rougher runs with fewer k-points, on the structure relaxed from parallel spins. With the two compared states relaxed and with the full k-points, this state lies 116 meV per Np below parallel spins. The list leaves out further states, from −109 up. In the list, the state at 0 is a metal."]}}